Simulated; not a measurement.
{"formula": "CaPbTi2O6", "space_group": "Amm2", "property": "spin–orbit splittings at the band edges", "method": {"name": "r²SCAN with spin–orbit coupling", "program": "dft", "known_error": "In our tests on 11 semiconductors with no atom heavier than tellurium, r²SCAN's split-off energies were typically 5% under the measured ones (in Carrier and Wei, arXiv:cond-mat/0403409), while its gaps are usually too narrow, and its spin splittings have had only one test against measurement (Sakano et al., arXiv:1205.3005)."}, "notes": ["The bands, and so the gap, were made self-consistent with spin–orbit coupling, with no atom moved.", "Coordinates of k are in the reciprocal axes of the conventional cell.", "The remaining notes are on the crystal's structure and ground state.", "The gap in r²SCAN is typically 20 to 30% too narrow, by our tests."], "structure": {"cell": {"a": 3.752, "b": 7.552, "c": 8.99}, "sites": [["Ca", "2a", 0, 0, 0], ["Pb", "2a", 0, 0, 0.477], ["Ti", "4e", 0.5, 0.2453, 0.7131], ["O", "2b", 0.5, 0, 0.1842], ["O", "2b", 0.5, 0, 0.6359], ["O", "4d", 0, 0.2459, 0.6549], ["O", "4e", 0.5, 0.204, 0.9052]], "relaxed_in": "r²SCAN", "starting_structure": "a calculated one from the Materials Project"}, "values": {"r²SCAN_gap_without_the_coupling_eV": 2.73, "r²SCAN_gap_with_the_coupling_eV": 2.71, "valence_top_at": "near k = (0, 0.83, 0)", "conduction_bottom_at": "near k = (0, 0, 0.92)", "valence_spin_splitting_meV": 13, "conduction_spin_splitting_meV": 0, "conduction_spin_splitting_coefficient_α_eV_Å": "under 0.05"}, "ground_state": {"method": "r²SCAN", "program": "dft", "energy_above_hull_meV_per_atom": 13, "magnetic_order": "none"}, "notes_on_the_results": {"notes": ["Without the coupling, neither edge is a threefold level that lies clear of the other bands, so no split-off energy is given.", "Spins at the valence edge: the band's two branches lie 13 meV apart. The edge lies 0.139 Å⁻¹ from the zone-boundary point k = (0, 0, 1), where time reversal makes them meet, and 18 meV higher than the band there. That is more than the splitting, so the edge has been moved by something else, and no linear coefficient describes it.", "Spins at the conduction edge: the band's two branches lie within 1 meV of each other. Near the zone-boundary point k = (0, 0, 1) they have no splitting that is linear in k, or one with a coefficient under 0.05 eV Å."]}, "run_times": {"this_property": ["r²SCAN+SOC single point with band energies (10 atoms, 72 k-points, with a search for the band edges over many further k-points): 12 s on 16 vCPUs (AMD EPYC)."]}}